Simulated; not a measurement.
{"formula": "RbPdAsS4", "space_group": "I4/mcm", "property": "electric field gradients and quadrupole couplings", "method": {"name": "r²SCAN+rVV10", "program": "dft", "known_error": "In our tests on 74 crystals, 83 quadrupole couplings of various elements lay typically 10% from the measured ones, and within 25% four times in five, though small ones can be far off."}, "notes": ["The gradients are for atoms at rest. Vzz is the tensor's principal value of largest size. A coupling is the size of eQVzz/h, for the isotope's tabulated quadrupole moment Q (Stone, IAEA, INDC(NDS)-0833, 2021).", "The remaining notes are on the crystal's structure and ground state.", "The gap in r²SCAN+rVV10 is typically 20 to 30% too narrow, by our tests."], "caution": "Some of these results are doubtful; see the notes after them.", "structure": {"cell": {"a": 8.017, "c": 12.627}, "sites": [["Rb", "4a", 0, 0, 0.25], ["Pd", "4d", 0, 0.5, 0], ["As", "4b", 0, 0.5, 0.25], ["S", "16l", 0.1426, 0.6426, 0.134]], "relaxed_in": "r²SCAN+rVV10", "starting_structure": "a calculated one from the Open Quantum Materials Database"}, "values": {"sites": {"Rb": {"Vzz_1e21_V_per_m2": 2.16, "asymmetry": 0.0, "isotope": "87Rb", "quadrupole_coupling_size_MHz": 6.97, "highest_NQR_line_MHz": 3.49}, "Pd": {"Vzz_1e21_V_per_m2": null}, "As": {"Vzz_1e21_V_per_m2": -3.16, "asymmetry": 0.0, "Vzz_axis": "along c", "isotope": "75As", "quadrupole_coupling_size_MHz": 23.8, "highest_NQR_line_MHz": 11.9}, "S": {"Vzz_1e21_V_per_m2": 18.1, "asymmetry": 0.83, "isotope": "33S", "quadrupole_coupling_size_MHz": 30.3, "highest_NQR_line_MHz": 16.8}}}, "ground_state": {"method": "r²SCAN+rVV10", "program": "dft", "energy_above_hull_meV_per_atom": 29, "magnetic_order": "none"}, "notes_on_the_results": {"notes": ["In 10²¹ V/m², Vzz comes out as −13.8 (asymmetry 0.08) at Pd. That isn't given as a value, since it's what is left of large parts that cancel, on which our codes have disagreed.", "By Löwdin's projections, As's p orbital along the axis of Vzz holds 0.89 electrons, and the two across it 0.92 each on average. These counts move charge from anions to cations, so they compare only between sites with like neighbours, and to about 0.03 electron. In our tests an imbalance of under 0.2 electron followed the gradient poorly.", "Where the asymmetry is near 1, Vzz's sign and axis say little."]}, "run_times": {"this_property": ["r²SCAN+rVV10 single point with electric field gradients (14 atoms, 5×5×5 k-mesh): 16 s on 4 vCPUs (AMD EPYC).", "r²SCAN+rVV10 single point (14 atoms, 5×5×5 k-mesh): 52 s on 4 vCPUs (Intel Xeon).", "Together these used 4.5 vCPU-minutes."]}}